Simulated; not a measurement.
{"formula": "VMnFe14", "space_group": "Cmmm", "property": "plasma frequency and Fermi velocity", "method": {"name": "r²SCAN", "program": "The DFT code and BoltzTraP2 26.3.1", "known_error": "In our tests on 28 metals, its plasma frequencies missed the measured ones by 13% in the median and were mostly too high, most of all in the magnets Fe and FeSn, at 1.7 and 2.6 times the measured."}, "notes": ["BoltzTraP2 interpolated the bands from 3543 irreducible k-points. The sums over the Fermi surface are at 300 K, without spin–orbit coupling. The plasma frequency is Drude's, unscreened. All electrons are taken to have one mean free path λ, which isn't calculated. Correlations that make electrons heavier are left out.", "These are the figures of the magnetic order that is given, and can change much with that order.", "The remaining notes are on the crystal's structure and ground state.", "r²SCAN puts the magnetic metals Cr, Fe and Co too low in energy beside many of their compounds, so one that has been made can seem unstable, most of all where that element is among its competing phases.", "r²SCAN can give a metal moments that are too large, or that the real one lacks, and can choose the wrong order."], "structure": {"cell": {"a": 5.773, "b": 8.14, "c": 8.135}, "sites": [["V", "2a", 0, 0, 0], ["Mn", "2b", 0.5, 0, 0], ["Fe", "2c", 0.5, 0, 0.5], ["Fe", "2d", 0, 0, 0.5], ["Fe", "4e", 0.25, 0.25, 0], ["Fe", "4f", 0.25, 0.25, 0.5], ["Fe", "8n", 0, 0.254, 0.2492], ["Fe", "8o", 0.2479, 0, 0.2562]], "relaxed_in": "r²SCAN", "starting_structure": "a calculated one from the Alexandria database"}, "values": {"plasma_frequency_eV": 4.49, "rms_fermi_velocity_1e5_m_per_s": 3.8, "resistivity_times_mean_free_path_1e-16_ohm_m2": 11.3, "lowest_plasma_frequency_eV": 4.37, "highest_plasma_frequency_eV": 4.6, "resistivity_times_mean_free_path_along_best_axis_1e-16_ohm_m2": 10.0, "resistivity_times_mean_free_path_along_worst_axis_1e-16_ohm_m2": 12.6, "spin_polarisation_of_current_percent": 49}, "ground_state": {"method": "r²SCAN", "program": "dft", "energy_above_hull_meV_per_atom": 32, "magnetic_order": "ferrimagnetic"}, "notes_on_the_results": {"notes": ["The plasma frequency is 4.60 eV along b, 4.51 along a and 4.37 along c, with a root mean square of 4.49.", "The resistivity times λ is 10.0 × 10⁻¹⁶ Ω m² along a, 11.7 along b and 12.6 along c, with a harmonic mean of 11.3.", "The mean plasma frequency is 3.88 eV for the majority spin and 2.28 eV for the minority spin, which add in squares. In these sums the two spins have 0.16 and 0.48 states per eV and atom, with root-mean-square velocities of 6.61 and 2.22 × 10⁵ m/s. With one relaxation time, the current's spin polarisation is 49%, in favour of the majority spin."]}, "run_times": {"this_property": ["r²SCAN single point with band energies, 32 runs (16 atoms, 1,024 k-points, spin-polarised): from 49 s (bands at 213 k-points) to 1.7 min (bands at 253 k-points) on 16 vCPUs, summing to 40 min.", "BoltzTraP2, band interpolation and Boltzmann transport, 4 runs (16 atoms, 25 bands): from 12 s (78 irreducible k-points) to 24 s (1,281 irreducible k-points) on 4 vCPUs (AMD EPYC), summing to 67 s.", "BoltzTraP2, band interpolation and Boltzmann transport (16 atoms, 25 bands, 3,543 irreducible k-points): 54 s on 32 vCPUs (AMD EPYC).", "Together these used 11 vCPU-hours."]}}